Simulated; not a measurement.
{"formula": "Ba2SrIrO6", "space_group": "C2/m", "property": "Raman spectrum", "method": {"name": "harmonic modes at Γ, from force constants by displacements in r²SCAN", "program": "The DFT code, with our own scripts for the modes and their symmetries", "known_error": "In our tests on 11 magnets with a gap, ten of them with a U, half of 62 measured Raman lines were met within 1.2%, and nine in ten within 3.8%."}, "notes": ["Only a few kinds of bond are examined in naming a mode's motion, so it may also stretch others.", "Scattering by magnons is left out.", "The values leave out spin–orbit coupling.", "The remaining notes are on the crystal's structure and ground state.", "The magnetic orders were compared without spin–orbit coupling, which is strong on Ir, and can change which is lowest.", "r²SCAN can choose the wrong magnetic order, or give one to a crystal that really has none."], "caution": "Some of these results are doubtful; see the notes after them.", "values": {"lines_allowed_by_symmetry": 12, "strongest_line_cm-1": null, "strongest_line_percent_of_area": null, "strongest_line_efficiency_1e-9_per_cm_per_sr": null, "total_efficiency_1e-9_per_cm_per_sr": null, "lines": [{"frequency_cm-1": 54, "symmetry": "Bg", "kinetic_energy_and_motion": "O 97%; turns IrO₆ groups"}, {"frequency_cm-1": 64, "symmetry": "Bg", "kinetic_energy_and_motion": "O 83%, Ba 17%; turns IrO₆ groups"}, {"frequency_cm-1": 95, "symmetry": "Ag", "kinetic_energy_and_motion": "Ba 99%"}, {"frequency_cm-1": 98, "symmetry": "Bg", "kinetic_energy_and_motion": "Ba 80%, O 20%"}, {"frequency_cm-1": 102, "symmetry": "Ag", "kinetic_energy_and_motion": "Ba 97%"}, {"frequency_cm-1": 154, "symmetry": "Ag", "kinetic_energy_and_motion": "O 96%; turns IrO₆ groups"}, {"frequency_cm-1": 355, "symmetry": "Bg", "kinetic_energy_and_motion": "O 100%; bends IrO₆ groups"}, {"frequency_cm-1": 361, "symmetry": "Ag", "kinetic_energy_and_motion": "O 100%; bends IrO₆ groups"}, {"frequency_cm-1": 372, "symmetry": "Ag", "kinetic_energy_and_motion": "O 100%; bends IrO₆ groups"}, {"frequency_cm-1": 568, "symmetry": "Bg", "kinetic_energy_and_motion": "O 100%; stretches Ir–O antisymmetrically"}, {"frequency_cm-1": 572, "symmetry": "Ag", "kinetic_energy_and_motion": "O 100%; stretches Ir–O antisymmetrically"}, {"frequency_cm-1": 755, "symmetry": "Ag", "kinetic_energy_and_motion": "O 100%; stretches Ir–O symmetrically"}], "optical_modes_by_where_symmetry_allows_them": {"Raman": "7Ag + 5Bg", "infrared": "6Au + 9Bu"}}, "structure": {"cell": {"a": 10.417, "b": 6.01, "c": 6.116, "beta": 125.07}, "sites": [["Ba", "4i", 0.247, 0, 0.7421], ["Sr", "2a", 0, 0, 0], ["Ir", "2d", 0, 0.5, 0.5], ["O", "4i", 0.2787, 0, 0.2177], ["O", "8j", 0.0336, 0.2737, 0.3139]], "relaxed_in": "r²SCAN", "starting_structure": "a measured one from the Crystallography Open Database"}, "ground_state": {"method": "r²SCAN", "program": "dft", "energy_above_hull_meV_per_atom": 0, "magnetic_order": "antiferromagnetic"}, "notes_on_the_results": {"notes": ["The lines' areas aren't calculated. The DFT code gives a magnet's only in a GGA, and in PBEsol without a U this one has no gap, or almost none.", "In its harmonic spectrum, by frozen waves, a mode at Γ or on the zone's boundary is too soft, beside the calculation's noise, to be sure of its frequency or that it's real.", "The remaining notes are on the crystal's structure and ground state.", "The crystal's relaxation began in space group R-3m with 10 atoms in the primitive cell, and didn't keep that symmetry.", "Without a U, the gap in r²SCAN of a compound with moments on an open d shell can be several times too narrow."]}, "run_times": {"this_property": ["r²SCAN finite-difference Γ-point phonons with their ground state, 2 runs (20 atoms, spin-polarised): 4.2 min (72 k-points) and 14 min (280 k-points) on 16 vCPUs (AMD EPYC).", "PBEsol single point (20 atoms, 36 k-points, spin-polarised): 10 s on 4 vCPUs (AMD EPYC).", "Together these used 4.9 vCPU-hours."]}}